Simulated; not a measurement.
{"formula": "C15H10O2", "space_group": "P-1", "property": "relaxed structure and formation energy", "method": {"name": "r²SCAN+rVV10", "program": "dft", "known_error": "On molecular and organic crystals with hydrogen in our tests, none with a Hubbard U, it put 14 formation energies 0.1 eV per atom below their measured enthalpies, and made volumes 5% too small, on average. Its competing phases and elements may have used any of our builds. Put on one zero, their energies agreed within 0.13 meV per atom in nine of ten, but about one magnetic run in fifty ended in another state."}, "notes": ["The hull is built from a list of measured and predicted phases of these elements, in the same method. Most of those were relaxed by a learned potential and then loosely by DFT, which in a few left the potential's cell as it was.", "The formation energy leaves out zero-point energy, which matters with so much hydrogen.", "The cohesive energy is relative to free atoms, and not to free molecules.", "An organic compound can lie far above the hull and still keep, since its bonds change only over high barriers.", "The groups are judged by their atoms' distances, and leave out bonds to metals.", "A label such as C1 counts that element's sites, in the structure's order.", "The formation energy is relative to graphite, H₂ molecules and O₂ molecules.", "Our list of phases has no other structure of this formula, so none was compared.", "In a crystal of molecules, the gap in r²SCAN+rVV10 was typically 35 to 45% narrower than by G₀W₀ in our tests."], "values": {"formation_energy_eV_per_atom": -0.086, "energy_above_hull_meV_per_atom": 223, "cohesive_energy_eV_per_atom": 5.45, "band_gap_eV": 2.72, "gap_is_direct": false, "least_direct_gap_eV": 2.76, "density_g_per_cm3": 1.47, "volume_Å3_per_atom": 9.33, "magnetic_order": "none", "covalent_groups_of_non_metals_per_formula_unit": {"C15H10O2": 1}, "dimensions_of_bonding": 0, "is_polar": false, "nearest_neighbours_Å": {"C–H": 1.08, "C–O": 1.23, "C–C": 1.37}, "neighbours": {"C1 and C14": "3 C at 1.40 to 1.49 Å", "C2, C5 and C9": "1 O at 1.23 to 1.38 Å and 2 C at 1.37 to 1.49 Å", "C3, C4, C6, C7, C8, C10, C11, C12, C13 and C15": "1 H at 1.08 Å and 2 C at 1.37 to 1.42 Å (C–C–C 107 to 122°)", "H1, H2, H3, H4, H5, H6, H7, H8, H9 and H10": "1 C at 1.08 Å", "O1": "2 C at 1.36 and 1.38 Å (106° apart)", "O2": "1 C at 1.23 Å"}, "lowest_mixture_of_other_formulas": [{"formula": "C", "share_of_atoms": 0.5}, {"formula": "CH4", "space_group": "I-43m", "share_of_atoms": 0.278, "formation_energy_eV_per_atom": -0.258, "structure_is_from": "the Materials Project"}, {"formula": "H2O", "space_group": "R-3", "share_of_atoms": 0.222, "formation_energy_eV_per_atom": -1.067, "structure_is_from": "the Materials Project"}], "energy_above_that_mixture_meV_per_atom": 223}, "measured": ["Measured at 100 K: a = 6.103 Å, b = 8.801 Å, c = 10.120 Å, α = 97.70°, β = 93.71° and γ = 101.07° (Yilmaz et al., Acta Crystallographica C, 2005; COD 2015078). The relaxed volume is 4.3% smaller. In the measured cell, the relaxed fractional coordinates put every atom but H within 0.07 Å of its measured place, and every H within 0.21 Å. A measured place of H is often rough, above all where it was found with X-rays, which hardly see H and put it too near the atom that it is bonded to.", "Measured: volume 9.78 Å³/atom (296 K, diffraction)."], "structure": {"cell": {"a": 6.055, "b": 8.597, "c": 9.972, "alpha": 97.09, "beta": 92.94, "gamma": 101.29}, "sites": [["C", "2i", 0.0076, 0.451, 0.1934], ["C", "2i", 0.0459, 0.4221, 0.7059], ["C", "2i", 0.0799, 0.2161, 0.9912], ["C", "2i", 0.1292, 0.7976, 0.9543], ["C", "2i", 0.131, 0.6651, 0.3958], ["C", "2i", 0.1662, 0.6798, 0.855], ["C", "2i", 0.2185, 0.4627, 0.1401], ["C", "2i", 0.2528, 0.3462, 0.0383], ["C", "2i", 0.2631, 0.8589, 0.5611], ["C", "2i", 0.2894, 0.9973, 0.6522], ["C", "2i", 0.3357, 0.6376, 0.4403], ["C", "2i", 0.3467, 0.058, 0.2736], ["C", "2i", 0.3747, 0.1949, 0.3669], ["C", "2i", 0.4252, 0.762, 0.5483], ["C", "2i", 0.4886, 0.0367, 0.7355], ["H", "2i", 0.1091, 0.1256, 0.912], ["H", "2i", 0.1662, 0.0732, 0.6547], ["H", "2i", 0.1929, 0.0223, 0.2075], ["H", "2i", 0.2639, 0.9001, 0.9892], ["H", "2i", 0.244, 0.2644, 0.3758], ["H", "2i", 0.329, 0.6878, 0.813], ["H", "2i", 0.3547, 0.5634, 0.1762], ["H", "2i", 0.4149, 0.3577, -0.0048], ["H", "2i", 0.4149, 0.5425, 0.3991], ["H", "2i", 0.481, 0.8549, 0.1921], ["O", "2i", 0.0832, 0.7991, 0.4697], ["O", "2i", 0.2359, 0.3913, 0.7073]], "relaxed_in": "r²SCAN+rVV10", "before_relaxation": {"source": "a measured one from the Crystallography Open Database", "space_group": "P-1", "cell": {"a": 6.103, "b": 8.801, "c": 10.12, "alpha": 97.7, "beta": 93.71, "gamma": 101.07}, "sites": [["C", "2i", 0.0048, 0.4513, 0.1939], ["C", "2i", 0.0483, 0.4232, 0.7061], ["C", "2i", 0.0771, 0.22, 0.9954], ["C", "2i", 0.1274, 0.7958, 0.9496], ["C", "2i", 0.1298, 0.6649, 0.3953], ["C", "2i", 0.1644, 0.6799, 0.8517], ["C", "2i", 0.2114, 0.4654, 0.1396], ["C", "2i", 0.2456, 0.3504, 0.04], ["C", "2i", 0.2633, 0.8579, 0.5589], ["C", "2i", 0.2896, 0.9945, 0.649], ["C", "2i", 0.3327, 0.6395, 0.4398], ["C", "2i", 0.3487, 0.0584, 0.2755], ["C", "2i", 0.3772, 0.193, 0.3678], ["C", "2i", 0.4235, 0.7636, 0.5471], ["C", "2i", 0.4872, 0.0341, 0.7323], ["H", "2i", 0.1016, 0.1415, 0.9271], ["H", "2i", 0.1789, 0.0571, 0.6534], ["H", "2i", 0.2155, 0.0278, 0.2162], ["H", "2i", 0.2417, 0.886, 0.979], ["H", "2i", 0.265, 0.2543, 0.3734], ["H", "2i", 0.3054, 0.6897, 0.8155], ["H", "2i", 0.328, 0.5536, 0.171], ["H", "2i", 0.3851, 0.3608, 0.0021], ["H", "2i", 0.401, 0.5556, 0.4064], ["H", "2i", 0.4872, 0.8737, 0.2034], ["O", "2i", 0.0816, 0.7977, 0.4673], ["O", "2i", 0.2373, 0.3949, 0.7075]]}}, "notes_on_the_results": {"notes": ["DFT reaches this structure both by itself and after a learned potential has taken the relaxation's first steps. No distortion of lower symmetry was looked for, except any that an order of spins or orbitals brings, so the crystal may be unstable against one.", "The strongest bonds, judged by their lengths, form separate C₁₅H₁₀O₂ groups, and the shortest contact between those is H–H at 2.21 Å. Between atoms other than H it is C–O at 3.08 Å.", "No moments survive from a start with parallel spins.", "The band gap is indirect, from Γ to the zone-boundary point k = (0.5, −0.5, 0). The least direct gap lies at a point near k = (0.05, −0.21, 0.46). Here k is in the reciprocal axes of the conventional cell."]}, "run_times": {"relaxation_and_ground_state": ["The learned potential PET-MAD, first guess at the structure, which DFT may not use (54 atoms): 36 s on 4 vCPUs (AMD EPYC).", "r²SCAN+rVV10 single point, 2 runs (54 atoms, spin-polarised): 22 s (16 k-points) and 29 s (20 k-points) on 16 vCPUs (Intel Xeon).", "r²SCAN+rVV10 relaxation, 5 runs (54 atoms): from 17 s (12 k-points, 4 steps) to 60 s (16 k-points, 13 steps) on 16 vCPUs (Intel Xeon), summing to 2.4 min.", "r²SCAN+rVV10 single point with band energies, 2 runs (54 atoms, 24 k-points): 31 s (bands at 82 k-points) and 37 s (bands at 85 k-points) on 16 vCPUs (Intel Xeon).", "Together these used 73 vCPU-minutes."]}}